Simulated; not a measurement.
{"formula": "GaAl2N3", "space_group": "Cm", "property": "orbital make-up of the electronic states", "method": {"name": "r²SCAN, with Löwdin's projections of the states", "program": "our DFT code", "known_error": "In our tests on 61 crystals, our DFT code and VASP agreed within 0.05 eV on a centre and 1 point on a share nine times in ten, but another choice of orbitals often changes a share by 10 to 60% of itself, and typically moves a centre by 0.1 eV, or by 0.3 for an early metal's d and 0.7 for a metal's p."}, "notes": ["Our DFT code projects the states on free atoms' orbitals, made orthogonal by Löwdin's method, and our own script averages over energy, so counts and shares are approximate.", "A shell's centre is the mean energy of the middle 80% of its filled states, over all its element's atoms, and its marks are the means around their 10% and 90% points. Its count includes its share of the bonds, so a formally empty shell has one too.", "What a shell has below the lowest energy that is counted, as in the 2s bands of N, O and F, is left out, so its count can be short.", "Energies are from the valence-band top, and states are counted down to −12 eV, or −17 for Ga 4s. A shell may have gaps between its marks, so its centre is a mean and needn't be a level. Weight in a distant band can pull a mark far out, and the centre too.", "The shares of the highest filled and the lowest empty state are means over any states that are degenerate with them. Those within 0.3 eV can differ, since a flatter band nearby can outweigh that state.", "The remaining notes are on the crystal's structure and ground state.", "The gap in r²SCAN is typically 20 to 30% too narrow, by our tests."], "caution": "Some of these results are doubtful; see the notes after them.", "values": {"filled_shells": {"Ga 4s": {"electrons_per_atom": 0.7, "centre_eV": -6.99, "lower_mark_eV": -15.3, "upper_mark_eV": -2.9}, "Ga 4p": {"electrons_per_atom": 1.0, "centre_eV": -3.06, "lower_mark_eV": -6.5, "upper_mark_eV": -1.0}, "Al 3p": {"electrons_per_atom": 0.8, "centre_eV": -3.12, "lower_mark_eV": -5.5, "upper_mark_eV": -1.2}, "N 2p": {"electrons_per_atom": 4.5, "centre_eV": -2.47, "lower_mark_eV": -5.3, "upper_mark_eV": -0.7}}, "shares_within_0.3_eV_of_the_valence_band_top_percent": {"N 2p": 92, "Ga 4p": 3, "Al 3p": 1, "the rest": 4}, "shares_within_0.3_eV_of_the_conduction_band_bottom_percent": {"Ga 4s": 24, "N 2p": 6, "Al 3p": 3, "Ga 4p": 2, "the rest": 66}, "shares_of_the_highest_filled_state_percent": {"N 2p": 94, "Ga 4p": 2, "the rest": 4}, "shares_of_the_lowest_empty_state_percent": {"Ga 4s": 26, "N 2p": 2, "Al 3p": 1, "the rest": 71}}, "structure": {"cell": {"a": 11.475, "b": 3.131, "c": 7.414, "beta": 104.81}, "sites": [["Ga", "2a", 0, 0, 0], ["Ga", "2a", 0.3325, 0, 0.6641], ["Al", "2a", 0.0556, 0, 0.6086], ["Al", "2a", 0.3866, 0, 0.2773], ["Al", "2a", 0.6655, 0, 0.3325], ["Al", "2a", 0.7208, 0, 0.945], ["N", "2a", 0.1281, 0, 0.8691], ["N", "2a", 0.1785, 0, 0.4785], ["N", "2a", 0.4621, 0, 0.5367], ["N", "2a", 0.5144, 0, 0.1574], ["N", "2a", 0.7913, 0, 0.2067], ["N", "2a", 0.8451, 0, 0.8202]], "relaxed_in": "r²SCAN", "starting_structure": "a calculated one from the Materials Project"}, "ground_state": {"method": "r²SCAN", "program": "our DFT code", "energy_above_hull_meV_per_atom": 6, "magnetic_order": "none"}, "notes_on_the_results": {"notes": ["The rest of the states lies in shells that aren't named, such as most elements' outer s, or in no orbital, as between the atoms. At the conduction-band bottom it is so large that the named shells are a poor description."]}, "run_times": {"this_property": ["Our DFT code, r²SCAN single point with density of states (12 atoms, 256 k-points, 2,592-point k-mesh for the density of states): 42 s on 16 vCPUs (AMD EPYC)."]}}